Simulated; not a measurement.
{"formula": "Ag", "space_group": "Im-3m", "property": "orbital make-up of the electronic states", "method": {"name": "r²SCAN, with Löwdin's projections of the states", "program": "our DFT code", "known_error": "In our tests on 61 crystals, our DFT code and VASP agreed within 0.05 eV on a centre and 1 point on a share nine times in ten, but another choice of orbitals often changes a share by 10 to 60% of itself, and typically moves a centre by 0.1 eV, or by 0.3 for an early metal's d and 0.7 for a metal's p."}, "notes": ["Our DFT code projects the states on free atoms' orbitals, made orthogonal by Löwdin's method, and our own script averages over energy, so counts and shares are approximate.", "A shell's centre is the mean energy of the middle 80% of its filled states, over all its element's atoms, and its marks are the means around their 10% and 90% points. Its count includes its share of the bonds, so a formally empty shell has one too.", "Energies are from the Fermi level, and states are counted down to −12 eV. A shell may have gaps between its marks, so its centre is a mean and needn't be a level. Weight in a distant band can pull a mark far out, and the centre too.", "Densities of states are of both spins, and are converged to about 5%, except beside narrow peaks and in dips. Those at the Fermi level are averaged over about 0.1 eV, so beside a steep edge they take in its tail."], "caution": "Some of these results are doubtful; see the notes after them.", "values": {"filled_shells": {"Ag 4d": {"electrons_per_atom": 9.9, "centre_eV": -4.76, "lower_mark_eV": -6.1, "upper_mark_eV": -3.5}}, "states_at_the_fermi_level_per_eV_per_atom": 0.27, "mean_states_per_eV_per_atom_in_ranges_from_the_fermi_level": {"−1.5 to 0 eV": 0.23, "−0.3 to 0 eV": 0.26, "0 to 0.3 eV": 0.28, "0 to 1.5 eV": 0.27}, "shares_at_the_fermi_level_percent": {"Ag 4d": 13, "the rest": 87}, "states_at_the_fermi_level_per_eV_per_atom_of_its_element": {"Ag 4d": 0.036}}, "structure": {"cell": {"a": 3.265}, "sites": [["Ag", "2a", 0, 0, 0]], "relaxed_in": "r²SCAN", "starting_structure": "a calculated one from the Open Quantum Materials Database"}, "ground_state": {"method": "r²SCAN", "program": "our DFT code", "energy_above_hull_meV_per_atom": 30, "magnetic_order": "none"}, "notes_on_the_results": {"notes": ["Within 1.5 eV of the Fermi level the density of states, per eV and atom and averaged over about 0.1 eV, is highest (0.28) at +0.15 eV. Within 1.5 eV of the Fermi level it is lowest (0.21) at the lower end of that range.", "The rest of the states lies in shells that aren't named, such as most elements' outer s, or in no orbital, as between the atoms. At the Fermi level it is so large that the named shells are a poor description. Most metals' empty p shells aren't projected on, so their neighbours' counts and shares take in part of that weight.", "The remaining notes are on the crystal's structure and ground state.", "Another structure of this formula, a measured one (COD 9013045) in space group Fm-3m, lies 29 meV per atom below the crystal."]}, "run_times": {"this_property": ["Our DFT code, r²SCAN single point with density of states (1 atom, 15×15×15 k-mesh, 28×28×28 k-mesh for the density of states): 4 s on 4 vCPUs (AMD EPYC)."]}}